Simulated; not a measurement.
{"formula": "Sc2PtAl", "space_group": "Pmm2", "property": "relaxed structure and formation energy", "method": {"name": "r²SCAN", "program": "dft", "known_error": "On alloys and other crystals with few anions or none in our tests, it missed measured formation enthalpies by 0.05 eV per atom and volumes by 1.5% on average. Its competing phases and elements may have used any of our builds. Put on one zero, their energies agreed within 0.13 meV per atom in nine of ten, but about one magnetic run in fifty ended in another state."}, "notes": ["DFT took every step of the relaxation. No distortion of lower symmetry was looked for, except any that an order of spins or orbitals brings, so the crystal may be unstable against one.", "The values with spin–orbit coupling rest on a further run, with no atom moved. All the others leave it out.", "The hull is built from a list of measured and predicted phases of these elements, in the same method. Most of those were relaxed by a learned potential and then loosely by DFT, which in a few left the potential's cell as it was.", "In our tests the cohesive energies of 22 transition metals missed by 0.4 eV per atom on average, and a compound carries its elements' errors in proportion.", "The states at the Fermi level are averaged over about 0.1 eV.", "A label such as Sc1 counts that element's sites, in the structure's order.", "The formation energy is relative to hcp Sc (ferromagnetic in r²SCAN, unlike the real metal; the moments lower that metal by about 40 meV per Sc atom), fcc Pt and fcc Al."], "caution": "Some of these results are doubtful; see the notes after them.", "structure": {"cell": {"a": 3.315, "b": 4.601, "c": 4.839}, "sites": [["Sc", "1a", 0, 0, 0], ["Sc", "1b", 0, 0.5, 0.4313], ["Pt", "1c", 0.5, 0, 0.5453], ["Al", "1d", 0.5, 0.5, 0.906]], "relaxed_in": "r²SCAN", "before_relaxation": {"source": "a calculated one from the Alexandria database", "space_group": "Pmm2", "cell": {"a": 3.313, "b": 4.634, "c": 4.848}, "sites": [["Sc", "1a", 0, 0, 0], ["Sc", "1b", 0, 0.5, 0.432], ["Pt", "1c", 0.5, 0, 0.5407], ["Al", "1d", 0.5, 0.5, 0.9096]]}}, "values": {"formation_energy_eV_per_atom": -0.899, "energy_above_hull_meV_per_atom": 75, "cohesive_energy_eV_per_atom": 5.23, "band_gap_eV": 0.0, "states_at_fermi_level_per_eV_per_atom": 0.36, "unenhanced_sommerfeld_coefficient_mJ_per_K2_per_mol_of_atoms": 0.85, "density_g_per_cm3": 7.02, "volume_Å3_per_atom": 18.46, "magnetic_order": "none", "formation_energy_with_spin_orbit_eV_per_atom": -0.892, "band_gap_with_spin_orbit_eV": 0.0, "states_at_fermi_level_with_spin_orbit_per_eV_per_atom": 0.36, "dimensions_of_bonding": 3, "is_polar": true, "nearest_neighbours_Å": {"Sc–Pt": 2.76, "Sc–Al": 2.83}, "neighbours": {"Sc1": "4 Pt (2 at 2.76 and 2 at 3.12 Å), 4 Al at 2.87 Å and 6 Sc (2 at 3.11, 2 at 3.32 and 2 at 3.59 Å)", "Sc2": "4 Al (2 at 2.83 and 2 at 3.03 Å), 4 Pt at 2.89 Å and 6 Sc (2 at 3.11, 2 at 3.32 and 2 at 3.59 Å)", "Pt": "8 Sc (2 at 2.76, 4 at 2.89 and 2 at 3.12 Å), 2 Al at 2.89 Å and 2 Pt at 3.32 Å [distorted anticuboctahedron]", "Al": "8 Sc (2 at 2.83, 4 at 2.87 and 2 at 3.03 Å), 2 Pt at 2.89 Å and 2 Al at 3.32 Å [distorted anticuboctahedron]"}, "lowest_mixture_of_other_formulas": [{"formula": "Sc2Pt", "space_group": "Pnma", "share_of_atoms": 0.375, "formation_energy_eV_per_atom": -1.047, "structure_is_from": "the Materials Project"}, {"formula": "ScPtAl", "space_group": "Pnma", "share_of_atoms": 0.375, "formation_energy_eV_per_atom": -1.232, "structure_is_by_analogy": true}, {"formula": "ScAl", "space_group": "Pbam", "share_of_atoms": 0.25, "formation_energy_eV_per_atom": -0.479, "structure_is_from": "OQMD"}], "energy_above_that_mixture_meV_per_atom": 75}, "notes_on_the_results": {"notes": ["Started from a learned potential's guess instead, DFT relaxes the crystal into another form, which isn't clearly lower.", "Another structure of this formula, one built by analogy in space group Fm-3m, lies 45 meV per atom above the crystal.", "No lower state came from starting with parallel spins."]}, "run_times": {"relaxation_and_ground_state": ["The learned potential PET-MAD, first guess at the structure, which DFT may not use (4 atoms): 12 s on 4 vCPUs (AMD EPYC).", "r²SCAN single point, 8 runs (4 atoms): from 5 s (400 k-points, light settings) to 21 s (432 k-points, spin-polarised, light settings) on 4 vCPUs, summing to 1.8 min.", "r²SCAN relaxation, 4 runs (4 atoms): from 11 s (200 k-points, 4 steps) to 24 s (504 k-points, 6 steps) on 4 vCPUs, summing to 69 s.", "r²SCAN relaxation, 2 runs (4 atoms): 22 s (2,904 k-points, 5 steps) and 37 s (2,860 k-points, 7 steps) on 16 vCPUs (Intel Xeon).", "r²SCAN single point with band energies (4 atoms, 576 k-points, bands at 482 k-points): 20 s on 4 vCPUs (Intel Xeon).", "r²SCAN single point with density of states (4 atoms, 2,000 k-points): 54 s on 4 vCPUs (Intel Xeon).", "r²SCAN+SOC single point with density of states (4 atoms, 2,000 k-points): 38 s on 16 vCPUs (Intel Xeon).", "Together these used 43 vCPU-minutes."]}}